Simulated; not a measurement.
{"formula": "C6H8GdNO9S", "space_group": "P-1", "property": "band gap", "method": {"name": "HSE06, without phonons or spin–orbit coupling", "program": "dft"}, "notes": ["HSE06 with spin–orbit coupling isn't set up here for magnets.", "Coordinates of k are in the reciprocal axes of the conventional cell.", "The remaining notes are on the crystal's structure and ground state.", "r²SCAN+rVV10 can choose the wrong magnetic order, or give one to a crystal that really has none."], "caution": "The crystal's structure or ground state is in some doubt; see the notes after the results.", "structure": {"cell": {"a": 6.824, "b": 8.711, "c": 9.697, "alpha": 92.72, "beta": 103.52, "gamma": 98.32}, "sites": [["N", "2i", 0.2054, 0.239, 0.0323], ["H", "2i", 0.0323, 0.6735, 0.4636], ["H", "2i", 0.1551, 0.3182, 0.2224], ["H", "2i", 0.1829, 0.4206, 0.5494], ["H", "2i", 0.2277, 0.7393, 0.8704], ["H", "2i", 0.3589, 0.2681, 0.0771], ["H", "2i", 0.3652, 0.8522, 0.1209], ["H", "2i", 0.3792, 0.6203, 0.3633], ["H", "2i", 0.4896, 0.4434, 0.732], ["Gd", "2i", 0.3, 0.1091, 0.5955], ["C", "2i", 0.0736, 0.8575, 0.1631], ["C", "2i", 0.0799, 0.2701, 0.1149], ["C", "2i", 0.1273, 0.7627, 0.9371], ["C", "2i", 0.1433, 0.1741, 0.8937], ["C", "2i", 0.1629, 0.924, 0.3108], ["C", "2i", 0.2019, 0.8262, 0.0775], ["O", "2i", 0.0512, 0.9805, 0.3821], ["O", "2i", 0.1133, 0.3193, 0.5667], ["O", "2i", 0.2639, 0.6096, 0.5131], ["O", "2i", 0.2803, 0.1509, 0.832], ["O", "2i", 0.3118, 0.8526, 0.657], ["O", "2i", 0.3501, 0.9279, 0.3672], ["O", "2i", 0.3976, 0.2433, 0.4049], ["O", "2i", 0.4373, 0.6312, 0.7638], ["O", "2i", 0.4649, 0.6515, 0.2983], ["S", "2i", 0.4053, 0.7139, 0.6332]], "relaxed_in": "r²SCAN+rVV10", "starting_structure": "a measured one from the Crystallography Open Database"}, "values": {"band_gap_eV": 4.02, "gap_type": "direct", "valence_top_at": "zone-boundary point k = (0, 0.5, 0)", "conduction_bottom_at": "zone-boundary point k = (0, 0.5, 0)", "least_direct_gap_eV": 4.02, "band_gap_with_spin_orbit_eV": null}, "ground_state": {"method": "r²SCAN+rVV10", "program": "dft", "energy_above_hull_meV_per_atom": 99, "band_gap_eV": 3.22, "magnetic_order": "ferromagnetic", "kind_of_order_is_decided_in_this_method": false}, "notes_on_the_results": {"notes": ["Both edges belong to the majority spin.", "The conduction bands are as low at the zone-boundary point k = (0, 0.5, −0.5), to within 0.01 eV.", "The remaining notes are on the crystal's structure and ground state.", "The magnetic order is undecided, since the lowest states are too close to rank with confidence."], "on_the_method": {"known_error": "In our tests on crystals other than halides to which it gave 4 to 6 eV, HSE06 missed 14 measured band gaps by 0.4 eV on average, nearly always too narrow, and 28 edges of absorption by as much, either way."}}, "run_times": {"this_property": ["HSE06 single point with band energies (52 atoms, 12 k-points, bands at 7 k-points, spin-polarised): 2.1 min on 16 vCPUs (AMD EPYC)."]}}